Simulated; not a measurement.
{"formula": "Sr2GeO4", "space_group": "P2_1/c", "property": "effective masses", "method": {"name": "r²SCAN without spin–orbit coupling or phonons, as the bare bands' conductivity masses, averaged over each edge's carriers at 300 K", "program": "The DFT code and BoltzTraP2 26.3.1"}, "notes": ["A carrier's mass is the harmonic mean over directions.", "The distance to the next band is the least at one k-point, among the states within 0.1 eV of the edge.", "The remaining notes are on the crystal's structure and ground state.", "The gap in r²SCAN is typically 20 to 30% too narrow, by our tests."], "caution": "Some of these results are doubtful; see the notes after them.", "values": {"electron_mass_mₑ": 0.42, "electron_masses_by_direction_mₑ": {"at 23° from the normal to the bc plane": 0.4, "along b": 0.42, "at 23° from c": 0.43}, "electron_density_of_states_mass_mₑ": 0.41, "effective_density_of_conduction_states_at_300_K_per_cm3": 6.6e+18, "conduction_bottom_at": "Γ", "distance_to_the_next_conduction_band_eV": 1.39, "hole_mass_mₑ": 12, "hole_masses_by_direction_mₑ": {"at 4° from a": 6.5, "along b": 13, "at 4° from the normal to the ab plane": 44}, "hole_density_of_states_mass_mₑ": 17, "effective_density_of_valence_states_at_300_K_per_cm3": 1.7e+21, "valence_top_at": "Γ", "distance_to_the_next_valence_band_eV": 0.0}, "structure": {"cell": {"a": 5.844, "b": 7.218, "c": 11.096, "beta": 116.92}, "sites": [["Sr", "4e", 0.0193, 0.0028, 0.3002], ["Sr", "4e", 0.2994, 0.6535, 0.571], ["Ge", "4e", 0.347, 0.217, 0.5821], ["O", "4e", 0.1437, 0.1693, 0.138], ["O", "4e", 0.2653, 0.1709, 0.9253], ["O", "4e", 0.2753, 0.5176, 0.061], ["O", "4e", 0.3269, 0.7472, 0.3081]], "relaxed_in": "r²SCAN", "starting_structure": "a calculated one from the Materials Project"}, "ground_state": {"method": "r²SCAN", "program": "dft", "energy_above_hull_meV_per_atom": 0, "magnetic_order": "none"}, "notes_on_the_results": {"on_the_method": {"known_error": "We have no test on bands as narrow as its holes', whose masses depend strongly on the functional, and whose real carriers often hop as small polarons, while in our tests the electrons' masses of 12 semiconductors were 8% off HSE06's."}}, "run_times": {"this_property": ["r²SCAN single point with band energies, 6 runs (28 atoms, 24 k-points): from 15 s (bands at 48 k-points) to 73 s (bands at 320 k-points) on 16 vCPUs (AMD EPYC), summing to 4.8 min.", "BoltzTraP2, band interpolation and Boltzmann transport (28 atoms, 8 bands, 567 irreducible k-points): 16 s on 4 vCPUs (AMD EPYC).", "Together these used 78 vCPU-minutes."]}}